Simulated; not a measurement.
{"formula": "Fe2Co", "space_group": "C2/m", "property": "relaxed structure and formation energy", "method": {"name": "r²SCAN", "program": "dft", "known_error": "On magnetic metals in our tests, it missed measured formation enthalpies by 0.08 eV per atom and volumes by 2% on average. Its competing phases and elements may have used any of our builds. Put on one zero, their energies agreed within 0.13 meV per atom in nine of ten, but about one magnetic run in fifty ended in another state."}, "notes": ["A learned potential took the relaxation's first steps, and DFT finished it. No distortion of lower symmetry was looked for, except any that an order of spins or orbitals brings, so the crystal may be unstable against one.", "The hull is built from a list of measured and predicted phases of these elements, in the same method. Most of those were relaxed by a learned potential and then loosely by DFT, which in a few left the potential's cell as it was.", "In our tests the cohesive energies of 22 transition metals missed by 0.4 eV per atom on average, and a compound carries its elements' errors in proportion.", "The states at the Fermi level are averaged over about 0.1 eV.", "A label such as Fe1 counts that element's sites, in the structure's order.", "The formation energy is relative to ferromagnetic bcc Fe and ferromagnetic fcc Co (lower in r²SCAN than its usual form).", "r²SCAN puts the magnetic metals Cr, Fe and Co too low in energy beside many of their compounds, so one that has been made can seem unstable, most of all where that element is among its competing phases. In our tests, the formation energies of CoSb, Co₂P, Zr₂Co, HfCo₂, FeGe, FeSi and Cr₃Si lay about 0.1 to 0.2 eV per atom above measured ones, but those of Pt's alloys with Cr or Fe (CrPt₃, FePt, FePt₃ and Fe₃Pt) lay about as far below.", "r²SCAN can give a metal moments that are too large, or that the real one lacks, and can choose the wrong order."], "structure": {"cell": {"a": 8.999, "b": 2.838, "c": 5.688, "beta": 108.7}, "sites": [["Fe", "2a", 0, 0, 0], ["Fe", "2c", 0, 0, 0.5], ["Fe", "4i", 0.3297, 0, 0.1693], ["Co", "4i", 0.334, 0, 0.6657]], "relaxed_in": "r²SCAN", "before_relaxation": {"source": "a calculated one from the Alexandria database", "space_group": "C2/m", "cell": {"a": 9, "b": 2.84, "c": 5.723, "beta": 108.46}, "sites": [["Fe", "2a", 0, 0, 0], ["Fe", "2c", 0, 0, 0.5], ["Fe", "4i", 0.3315, 0, 0.1683], ["Co", "4i", 0.3345, 0, 0.6674]]}}, "values": {"formation_energy_eV_per_atom": -0.131, "energy_above_hull_meV_per_atom": 34, "cohesive_energy_eV_per_atom": 4.82, "band_gap_eV": 0.0, "states_at_fermi_level_per_eV_per_atom": 0.35, "unenhanced_sommerfeld_coefficient_mJ_per_K2_per_mol_of_atoms": 0.83, "density_g_per_cm3": 8.24, "volume_Å3_per_atom": 11.47, "magnetic_order": "ferromagnetic", "kind_of_order_is_decided_in_this_method": true, "net_moment_μB_per_formula_unit": 7.31, "dimensions_of_bonding": 3, "is_polar": false, "nearest_neighbours_Å": {"Fe–Co": 2.44}, "neighbours": {"Fe1": "4 Co at 2.46 Å and 10 Fe (4 at 2.50, 2 at 2.81 and 4 at 2.84 Å)", "Fe2": "6 Co (4 at 2.46 and 2 at 2.85 Å) and 8 Fe (4 at 2.46 and 4 at 2.84 Å)", "Fe3": "5 Co (2 at 2.44 and 3 at 2.81 to 2.88 Å) and 9 Fe (6 at 2.45 to 2.50 and 3 at 2.81 to 2.84 Å)", "Co": "10 Fe (6 at 2.44 to 2.46 and 4 at 2.81 to 2.88 Å) and 4 Co (2 at 2.45 and 2 at 2.84 Å)"}, "lowest_mixture_of_other_formulas": [{"formula": "Fe5Co3", "space_group": "Im-3m", "share_of_atoms": 0.533, "formation_energy_eV_per_atom": -0.182, "structure_is_from": "the Materials Project"}, {"formula": "Fe5Co2", "space_group": "R-3m", "share_of_atoms": 0.467, "formation_energy_eV_per_atom": -0.146, "structure_is_from": "Alexandria"}], "energy_above_that_mixture_meV_per_atom": 34}, "notes_on_the_results": {"notes": ["Another structure of this formula, one from Alexandria in space group Cmmm, lies 32 meV per atom below the crystal. That structure has a formation energy of −0.163 eV per atom and 11.4 Å³ per atom, and is listed with 6 atoms in its primitive cell. On its own mesh of k-points, that structure's gap is zero in r²SCAN."]}, "run_times": {"relaxation_and_ground_state": ["The learned potential PET-OMat, first guess at the structure, which DFT may not use (6 atoms): 11 s on 4 vCPUs (AMD EPYC).", "r²SCAN single point, 10 runs (6 atoms): from 11 s (480 k-points, light settings) to 27 s (480 k-points, spin-polarised, light settings) on 4 vCPUs (Intel Xeon), summing to 3.2 min.", "r²SCAN single point, 19 runs (spin-polarised): from 10 s (12 atoms, 240 k-points, light settings) to 26 s (6 atoms, 1,512 k-points) on 16 vCPUs (Intel Xeon), summing to 5.0 min.", "r²SCAN relaxation, 5 runs (spin-polarised): from 22 s (6 atoms, 540 k-points, 6 steps) to 69 s (24 atoms, 150 k-points, 8 steps) on 16 vCPUs (Intel Xeon), summing to 3.5 min.", "r²SCAN single point with band energies, 2 runs (6 atoms, 1,152 k-points, bands at 430 k-points, spin-polarised): 26 s each on 16 vCPUs (Intel Xeon).", "Together these used 2.7 vCPU-hours."]}}